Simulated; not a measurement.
{"formula": "YRhAl", "space_group": "Pnma", "property": "electric field gradients and quadrupole couplings", "method": {"name": "r²SCAN", "program": "dft", "known_error": "In our tests on 74 crystals, 83 quadrupole couplings of various elements lay typically 10% from the measured ones, and within 25% four times in five, though small ones can be far off."}, "notes": ["The gradients are for atoms at rest. Vzz is the tensor's principal value of largest size. A coupling is the size of eQVzz/h, for the isotope's tabulated quadrupole moment Q (Stone, IAEA, INDC(NDS)-0833, 2021)."], "caution": "Some of these results are doubtful; see the notes after them.", "values": {"sites": {"Y": {"Vzz_1e21_V_per_m2": 3.57, "asymmetry": 0.33}, "Rh": {"Vzz_1e21_V_per_m2": 9.62, "asymmetry": 0.3}, "Al": {"Vzz_1e21_V_per_m2": -1.32, "asymmetry": 0.24, "Vzz_axis": "at 57° to its shortest bond (to Rh)", "isotope": "27Al", "quadrupole_coupling_size_MHz": 4.68, "highest_NQR_line_MHz": 1.39}}}, "structure": {"cell": {"a": 6.853, "b": 4.214, "c": 7.92}, "sites": [["Y", "4c", 0.0353, 0.25, 0.1802], ["Rh", "4c", 0.2675, 0.25, 0.8802], ["Al", "4c", 0.1366, 0.25, 0.5602]], "relaxed_in": "r²SCAN", "starting_structure": "a calculated one from the Alexandria database"}, "ground_state": {"method": "r²SCAN", "program": "dft", "energy_above_hull_meV_per_atom": 0, "magnetic_order": "none"}, "notes_on_the_results": {"notes": ["By Löwdin's projections, Al's p orbital along the axis of Vzz holds 0.84 electrons, and the two across it 0.73 each on average. These counts move charge from anions to cations, so they compare only between sites with like neighbours, and to about 0.03 electron. In our tests an imbalance of under 0.2 electron followed the gradient poorly.", "At Y and Rh, a coarser mesh of k-points may change the gradient by up to a quarter, or by 0.04 × 10²¹ V/m² where it is small.", "The remaining notes are on the crystal's structure and ground state.", "Learned potentials relaxed some other structures of this formula and put them higher, and DFT didn't calculate them, so one may still be lower."]}, "run_times": {"this_property": ["r²SCAN single point with electric field gradients, 2 runs (12 atoms): 8 s (400 k-points) and 14 s (840 k-points) on 16 vCPUs (AMD EPYC).", "r²SCAN single point (12 atoms, 400 k-points): 10 s on 16 vCPUs (AMD EPYC).", "Together these used 8.5 vCPU-minutes."]}}